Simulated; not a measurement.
{"formula": "Sm2Zr2O7", "space_group": "Fd-3m", "property": "refractive index and optical absorption", "method": {"name": "r²SCAN by independent particles, moved to HSE06's gap, without excitons, local fields, phonons or spin–orbit coupling", "program": "our DFT code"}, "notes": ["The 4f electrons of Sm are held in the core, so every transition from or to them is missing, and the real crystal can absorb light below these onsets.", "The remaining notes are on the crystal's structure and ground state.", "Sm is calculated as trivalent, with its 4f electrons held in the core, so their moment and levels are left out. Its PAW file is pslibrary's, regenerated with an added f projector that was set by agreement with VASP.", "Sm's empty 4f level may really lie below the conduction band, and narrow the gap.", "The gap in r²SCAN is usually too narrow, unless a real 4f level lies inside it."], "caution": "The crystal's structure or ground state is in some doubt; see the notes after the results.", "structure": {"origin_choice": 2, "cell": {"a": 10.619}, "sites": [["Sm", "16c", 0, 0, 0], ["Zr", "16d", 0.5, 0.5, 0.5], ["O", "8a", 0.125, 0.125, 0.125], ["O", "48f", 0.4133, 0.125, 0.125]], "relaxed_in": "r²SCAN", "starting_structure": "a calculated one from the Materials Project"}, "values": {"refractive_index_at_long_wavelengths": 2.02, "electronic_permittivity": 4.1, "refractive_index_at_589_nm": 2.06, "abbe_number": 40, "onset_of_direct_absorption_at_1_per_μm_eV": 5.57, "onset_above_band_gap_eV": 0.74, "onset_of_direct_absorption_at_10_per_μm_eV": 6.3, "direct_absorption_at_589_nm_per_μm": 0, "efficiency_of_an_ideal_solar_cell_0.5_μm_thick_by_direct_absorption_percent": 0.0}, "ground_state": {"method": "r²SCAN", "program": "our DFT code", "energy_above_hull_meV_per_atom": 0, "magnetic_order_without_4f_moments": "none"}, "notes_on_the_results": {"notes": ["Every transition is moved up by 1.04 eV, which makes the least direct gap 4.88 eV, as in HSE06. The band gap in HSE06 is 4.83 eV, and without phonons nothing is absorbed between the two.", "The transition across r²SCAN's least direct gap, at Γ, is weak: its Kane energy 2|p|²/m is 0.06 eV, as a mean over polarisations. That is summed over the 3 transitions within about 0.03 eV of the lowest. The first transition at that point whose mean Kane energy is 1 eV or more lies 0.72 eV higher.", "Direct absorption that is under 1 per μm, but can still matter in a thick piece, begins at the least direct gap of 4.88 eV.", "Up to 12 eV, the mean ε₂, smoothed, has peaks of 6.7 at 7.7 eV, 7.2 at 9.5 eV and 5.6 at 11.7 eV.", "The onsets share the error of HSE06's gap. In our tests on crystals other than halides to which it gave 4 to 6 eV, HSE06 missed 14 measured band gaps by 0.4 eV on average, nearly always too narrow, and 28 edges of absorption by as much, either way.", "The remaining notes are on the crystal's structure and ground state.", "Learned potentials relaxed some other structures of this formula and put them higher, and DFT didn't calculate them, so one may still be lower."], "on_the_method": {"known_error": "We have no test with 4f electrons held in the core, and in our tests on 54 other crystals with direct gaps over 1.2 eV, it missed the refractive index measured below the gap by 3% on average."}}, "run_times": {"this_property": ["Our DFT code, HSE06 single point with band energies (22 atoms, 16 k-points, bands at 2 k-points): 45 s on 16 vCPUs (AMD EPYC).", "Our DFT code, r²SCAN single point with independent-particle optics, 2 runs (22 atoms, 4×4×4 k-mesh): 14 s (1 k-point for the optics, 78 empty bands) and 2.2 min (105 empty bands) on 4 vCPUs (AMD EPYC).", "Together these used 22 vCPU-minutes."]}}